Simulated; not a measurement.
{"formula": "Ni4Se3S", "space_group": "Pmn2_1", "property": "plasma frequency and Fermi velocity", "method": {"name": "r²SCAN", "program": "The DFT code and BoltzTraP2 26.3.1", "known_error": "In our tests on 28 metals, its plasma frequencies missed the measured ones by 13% in the median and were mostly too high, most of all in the magnets Fe and FeSn, at 1.7 and 2.6 times the measured."}, "notes": ["BoltzTraP2 interpolated the bands from 360 irreducible k-points. The sums over the Fermi surface are at 300 K, without spin–orbit coupling. The plasma frequency is Drude's, unscreened. All electrons are taken to have one mean free path λ, which isn't calculated. Correlations that make electrons heavier are left out."], "structure": {"cell": {"a": 7.012, "b": 6.232, "c": 6}, "sites": [["Ni", "2a", 0, 0.0877, 0], ["Ni", "2a", 0, 0.8368, 0.406], ["Ni", "4b", 0.1923, 0.701, 1.0006], ["Se", "2a", 0, 0.2012, 0.3635], ["Se", "4b", 0.2215, 0.3449, 0.8633], ["S", "2a", 0, 0.8348, 0.7645]], "relaxed_in": "r²SCAN", "starting_structure": "a calculated one from the Alexandria database"}, "values": {"plasma_frequency_eV": 2.0, "rms_fermi_velocity_1e5_m_per_s": 1.91, "resistivity_times_mean_free_path_1e-16_ohm_m2": 25.8, "lowest_plasma_frequency_eV": 1.49, "highest_plasma_frequency_eV": 2.61, "resistivity_times_mean_free_path_along_best_axis_1e-16_ohm_m2": 16.8, "resistivity_times_mean_free_path_along_worst_axis_1e-16_ohm_m2": 37.6}, "ground_state": {"method": "r²SCAN", "program": "dft", "energy_above_hull_meV_per_atom": 54, "magnetic_order": "none"}, "notes_on_the_results": {"notes": ["The plasma frequency is 2.61 eV along a, 1.73 along c and 1.49 along b, with a root mean square of 2.00. On their own k-mesh, these sums have 0.69 states per eV and atom at the Fermi level.", "The resistivity times λ is 16.8 × 10⁻¹⁶ Ω m² along a, 33.4 along c and 37.6 along b, with a harmonic mean of 25.8."]}, "run_times": {"this_property": ["r²SCAN single point with band energies, 5 runs (16 atoms, 200 k-points): from 32 s (bands at 63 k-points) to 2.1 min (bands at 320 k-points) on 16 vCPUs, summing to 5.2 min.", "BoltzTraP2, band interpolation and Boltzmann transport, 3 runs (16 atoms, 8 bands): from 2 s (63 irreducible k-points) to 5 s (360 irreducible k-points) on 4 vCPUs (AMD EPYC), summing to 11 s.", "Together these used 84 vCPU-minutes."]}}